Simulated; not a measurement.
{"material": "amorphous SiO₂/largely crystalline HfO₂ with an oxide layer of 75% Ta and 25% B", "family": "dipole layers between amorphous silica and largely crystalline hafnia", "design": {"dopant": "Ta", "codopant": "B", "share": 25}, "added_cations_1e14_per_cm2": {"B": 1.81, "Ta": 5.44}, "method": "Learned potentials made this structure. NEP89 quenched the two films, and PET-MAD relaxed them, and then, with every mass set to 25 u, melted the middle of the stack at 5000 K, held it at 3200 K for 4.5 ps, cooled it to 1400 K in 9 ps and then to 100 K, and relaxed it. r²SCAN at 500 eV (PAW, Γ point, dipole correction) then relaxed it for up to 12 steps, towards 0.12 eV/Å. Atoms tagged 0 stayed where the potentials put them, and those tagged 2 moved as one body. The undoped stacks' and crystalline oxides' values were calculated beforehand in the DFT code, with the same PAW files. A threshold shift is the vacuum step of a blank, which is the same stack with a layer of HfO₂, less this stack's.", "check_against_measurements": "This method missed its check: for six elements, differences between mean shifts were 0.32 V off, where 0.25 was allowed and predicting no change gives 0.44. That supports a large change's direction, and not its size. The other quantities are unchecked.", "limits": "There is no silicon channel, gate metal or fixed charge, and the layer was put at the interface by hand. The potentials have no explicit long-range electrostatics. PET-MAD's energies favour large dipoles more than r²SCAN's do, so it probably exaggerates differences between layers. The slab's free faces can set its gap. The melt's height is fixed by an assumed volume for each oxide, which the added thickness mostly repeats.", "note": "This is one small glass. Its step scatters from glass to glass by 0.6 to 1.2 V, depending on the layer, so only the mean of many is a prediction. A state's shares are as the DFT code divides it among the atoms, and another division would give other shares.", "zero_of_the_shifts": "The blank only adds HfO₂ to HfO₂, which should shift nothing, yet its vacuum step lies 0.26 ± 0.05 V from that of the stack with no layer, for an unknown cause. So the zero of these shifts is unsure by about that much, and those from the blank were mostly more negative than the measured ones. This layer's mean shift is negative from the blank and positive from the stack with no layer, so the calculation doesn't show which way it moves a threshold.", "threshold_shift_of_all_cells_V": {"mean": -0.189, "standard_error": 0.071, "cells": 127, "mean_from_the_stack_with_no_layer": 0.075}, "r2SCAN": {"vacuum_step_hafnia_less_silica_eV": -2.578, "slab_gap_eV": 3.856, "highest_filled_state_shares": {"O": 0.96, "Si": 0.02, "Hf": 0.01, "Ta": 0.01, "B": 0.0}, "lowest_empty_state_shares": {"O": 0.36, "Si": 0.0, "Hf": 0.2, "Ta": 0.43, "B": 0.0}, "threshold_shift_V": 1.348, "largest_force_left_eV_per_angstrom": 0.105, "dopants": {"B": {"effective_coordination_number": 2.93, "oxygen_bond_angstrom": 1.371, "share_of_its_oxygens_on_Si": 0.2, "share_of_its_oxygens_on_Hf": 0.4}, "Ta": {"effective_coordination_number": 4.8, "oxygen_bond_angstrom": 1.914, "share_of_its_oxygens_on_Si": 0.23, "share_of_its_oxygens_on_Hf": 0.62}}, "Si_O_Si_bridges": 44, "oxygens_on_one_Si": 8, "O_O_bonds": 0}, "structure_from_the_learned_potentials": {"cell_angstrom": [10.5, 10.5, 30.0], "elements": "O Si O O Si Si O O O O O Si O Si O Si O O Si O O O O Si Si O Si O Si O Si O O O Si Si O O Si O O O Si O Si O Si Si Si O O O Si Si O O O Si O O O O O O O Si O O O O O O O O O Hf Hf O O O O O O O O Hf O O O O O O O Hf O O O O O O Hf Hf O O O O Hf O Hf Hf O O O Hf Hf O O O O Hf O O O Hf O Hf O O O Hf Hf Hf O Hf O Hf O Hf Hf Hf Hf O O Hf Ta B O Ta Ta Ta O O O B O O Ta O O O O O O O O O O Ta O O", "tags": "10000011001001100010110110111100101010111001000100110000111000100000101021221112222212211222121221111221111112211112122111212222222222111122111111111111111111111111111111", "positions_angstrom": [[8.385, 9.39, 9.855], [5.124, 1.172, 6.464], [5.323, 3.706, 8.802], [8.865, 1.651, 6.167], [7.66, 2.62, 6.686], [10.136, 1.412, 7.137], [8.133, 1.131, 12.441], [3.764, 0.369, 10.872], [8.237, 4.099, 6.434], [4.528, 6.225, 8.808], [10.115, 8.956, 12.055], [8.641, 9.618, 8.294], [7.549, 8.554, 5.442], [3.866, 1.137, 12.33], [3.237, 2.611, 12.143], [0.167, 6.698, 8.828], [8.772, 8.165, 7.592], [3.753, 8.69, 9.269], [2.885, 10.043, 9.735], [9.89, 0.076, 8.015], [9.804, 3.83, 10.546], [5.415, 1.287, 12.791], [0.75, 8.021, 8.032], [9.611, 7.438, 11.697], [0.227, 10.393, 11.464], [2.434, 0.303, 8.328], [7.251, 8.67, 10.785], [7.999, 7.579, 11.698], [2.398, 3.535, 11.117], [1.395, 4.467, 11.963], [5.025, 7.752, 8.853], [9.002, 6.321, 5.624], [6.352, 1.768, 10.48], [10.246, 2.674, 8.166], [0.912, 3.752, 15.828], [6.013, 2.256, 8.999], [0.271, 0.765, 12.852], [3.163, 4.462, 7.405], [10.466, 2.513, 9.814], [8.837, 7.575, 16.095], [6.488, 9.821, 11.577], [3.552, 1.296, 6.084], [1.809, 5.321, 7.102], [1.57, 2.596, 10.089], [9.44, 5.14, 6.652], [1.423, 5.681, 8.655], [2.34, 0.419, 6.718], [10.272, 4.473, 12.012], [8.935, 7.883, 5.983], [7.305, 10.165, 7.569], [1.518, 9.825, 10.615], [9.672, 3.413, 13.055], [4.047, 4.688, 8.797], [1.264, 8.144, 6.483], [5.156, 1.198, 8.102], [0.493, 4.634, 6.382], [6.203, 7.845, 9.913], [6.672, 0.914, 11.835], [10.06, 1.046, 10.443], [9.471, 5.82, 8.129], [0.996, 1.225, 6.312], [10.416, 8.448, 5.579], [9.866, 6.007, 12.453], [2.024, 6.709, 6.236], [6.22, 2.295, 5.974], [6.49, 9.203, 6.521], [7.465, 2.416, 8.29], [5.609, 8.139, 7.377], [10.29, 7.141, 10.273], [2.268, 9.375, 6.196], [3.368, 4.445, 10.232], [5.518, 10.246, 5.787], [4.409, 5.051, 24.508], [2.969, 5.277, 20.246], [6.893, 10.3, 22.74], [8.368, 3.3, 24.127], [9.602, 6.757, 20.394], [5.496, 8.565, 20.936], [8.738, 4.295, 18.633], [1.643, 3.297, 22.741], [4.411, 8.549, 24.504], [6.89, 3.301, 22.744], [9.616, 3.309, 22.54], [4.411, 1.55, 24.505], [3.153, 8.244, 17.499], [5.778, 5.051, 23.035], [4.369, 10.302, 22.547], [2.173, 3.336, 16.809], [5.804, 3.43, 19.131], [1.644, 6.797, 22.743], [1.969, 1.545, 24.555], [9.663, 1.552, 24.493], [0.223, 4.889, 16.826], [0.53, 5.048, 23.026], [0.548, 10.445, 19.093], [7.223, 8.551, 24.556], [1.968, 5.045, 24.556], [7.466, 2.3, 17.202], [5.807, 10.196, 19.099], [5.402, 1.578, 20.811], [9.411, 3.425, 20.333], [0.533, 8.546, 23.024], [4.365, 6.802, 22.549], [0.284, 5.002, 20.758], [0.275, 8.521, 20.756], [5.6, 6.803, 19.097], [6.532, 1.577, 18.772], [3.221, 5.472, 17.591], [6.844, 8.458, 19.093], [0.534, 1.546, 23.023], [7.224, 1.549, 24.554], [4.266, 9.351, 15.003], [8.237, 8.644, 20.585], [9.412, 10.288, 20.37], [4.292, 3.391, 20.49], [1.969, 8.548, 24.555], [0.211, 1.567, 20.945], [6.892, 6.8, 22.745], [1.646, 10.298, 22.738], [1.633, 4.766, 18.688], [6.822, 5.095, 17.209], [2.871, 3.06, 19.148], [9.662, 5.052, 24.5], [6.883, 5.163, 19.276], [9.664, 8.549, 24.496], [8.369, 6.798, 24.128], [4.364, 3.306, 22.55], [9.616, 6.801, 22.539], [7.222, 5.05, 24.558], [3.114, 3.296, 24.134], [8.37, 10.299, 24.125], [5.781, 1.55, 23.033], [9.619, 10.301, 22.539], [3.116, 10.296, 24.131], [3.042, 8.559, 20.149], [8.813, 5.699, 16.932], [2.837, 1.282, 20.916], [4.175, 6.839, 20.502], [3.115, 6.796, 24.134], [5.782, 8.551, 23.033], [4.268, 10.268, 20.44], [8.444, 9.758, 18.215], [5.449, 5.086, 20.957], [1.51, 8.6, 18.731], [3.489, 4.686, 15.917], [3.728, 0.84, 17.305], [0.677, 6.752, 18.86], [1.63, 1.558, 19.513], [9.301, 9.313, 16.531], [9.374, 1.7, 13.864], [0.554, 9.027, 16.953], [4.89, 1.442, 17.48], [1.932, 4.612, 14.799], [3.532, 0.032, 14.886], [8.272, 1.532, 20.012], [3.153, 0.634, 16.057], [4.504, 8.016, 16.291], [3.167, 0.451, 13.645], [8.329, 4.675, 15.329], [0.454, 3.025, 18.964], [5.027, 3.679, 15.522], [3.005, 0.376, 18.475], [8.204, 5.13, 20.86], [9.192, 0.067, 15.173], [0.016, 2.55, 15.306], [6.138, 8.351, 17.05], [7.622, 2.294, 14.586], [6.959, 3.473, 15.846], [4.252, 6.389, 15.35], [8.255, 6.844, 18.766]]}, "structure_after_r2SCAN": {"cell_angstrom": [10.5, 10.5, 30.0], "elements": "O Si O O Si Si O O O O O Si O Si O Si O O Si O O O O Si Si O Si O Si O Si O O O Si Si O O Si O O O Si O Si O Si Si Si O O O Si Si O O O Si O O O O O O O Si O O O O O O O O O Hf Hf O O O O O O O O Hf O O O O O O O Hf O O O O O O Hf Hf O O O O Hf O Hf Hf O O O Hf Hf O O O O Hf O O O Hf O Hf O O O Hf Hf Hf O Hf O Hf O Hf Hf Hf Hf O O Hf Ta B O Ta Ta Ta O O O B O O Ta O O O O O O O O O O Ta O O", "tags": "10000011001001100010110110111100101010111001000100110000111000100000101021221112222212211222121221111221111112211112122111212222222222111122111111111111111111111111111111", "positions_angstrom": [[8.374, 9.406, 9.861], [5.124, 1.172, 6.464], [5.323, 3.706, 8.802], [8.865, 1.651, 6.167], [7.66, 2.62, 6.686], [10.136, 1.412, 7.137], [8.127, 1.15, 12.411], [3.767, 0.4, 10.834], [8.237, 4.099, 6.434], [4.528, 6.225, 8.808], [10.13, 8.97, 12.044], [8.641, 9.618, 8.294], [7.549, 8.554, 5.442], [3.857, 1.162, 12.285], [3.234, 2.64, 12.13], [0.167, 6.698, 8.828], [8.772, 8.165, 7.592], [3.753, 8.69, 9.269], [2.891, 10.043, 9.719], [9.89, 0.076, 8.015], [9.805, 3.848, 10.523], [5.398, 1.303, 12.78], [0.75, 8.021, 8.032], [9.606, 7.461, 11.687], [0.236, 10.402, 11.434], [2.434, 0.303, 8.328], [7.242, 8.683, 10.786], [7.996, 7.604, 11.715], [2.394, 3.552, 11.098], [1.393, 4.501, 11.926], [5.025, 7.752, 8.853], [9.002, 6.321, 5.624], [6.343, 1.758, 10.476], [10.246, 2.674, 8.166], [0.943, 3.774, 15.725], [6.013, 2.256, 8.999], [0.278, 0.791, 12.816], [3.163, 4.462, 7.405], [10.467, 2.522, 9.802], [8.848, 7.634, 15.989], [6.481, 9.818, 11.609], [3.552, 1.296, 6.084], [1.809, 5.321, 7.102], [1.569, 2.601, 10.085], [9.44, 5.14, 6.652], [1.423, 5.681, 8.655], [2.34, 0.419, 6.718], [10.274, 4.505, 11.973], [8.935, 7.883, 5.983], [7.305, 10.165, 7.569], [1.532, 9.829, 10.611], [9.686, 3.45, 13.028], [4.047, 4.688, 8.797], [1.264, 8.144, 6.483], [5.156, 1.198, 8.102], [0.493, 4.634, 6.382], [6.198, 7.855, 9.92], [6.654, 0.917, 11.83], [10.062, 1.056, 10.424], [9.471, 5.82, 8.129], [0.996, 1.225, 6.312], [10.416, 8.448, 5.579], [9.879, 6.032, 12.437], [2.024, 6.709, 6.236], [6.22, 2.295, 5.974], [6.49, 9.203, 6.521], [7.465, 2.416, 8.29], [5.609, 8.139, 7.377], [10.256, 7.16, 10.257], [2.268, 9.375, 6.196], [3.372, 4.459, 10.231], [5.518, 10.246, 5.787], [4.381, 5.148, 24.396], [2.983, 5.385, 20.093], [6.866, 10.397, 22.628], [8.341, 3.398, 24.015], [9.605, 6.827, 20.274], [5.479, 8.664, 20.828], [8.787, 4.425, 18.53], [1.616, 3.394, 22.629], [4.384, 8.646, 24.392], [6.863, 3.399, 22.632], [9.588, 3.406, 22.428], [4.384, 1.647, 24.393], [3.155, 8.286, 17.414], [5.751, 5.148, 22.923], [4.341, 10.4, 22.436], [2.192, 3.396, 16.731], [5.82, 3.529, 19.045], [1.616, 6.894, 22.632], [1.941, 1.642, 24.443], [9.636, 1.65, 24.381], [0.27, 4.956, 16.691], [0.502, 5.145, 22.914], [0.549, 10.521, 19.011], [7.195, 8.649, 24.444], [1.94, 5.142, 24.444], [7.495, 2.389, 17.133], [5.807, 10.284, 18.988], [5.391, 1.669, 20.7], [9.42, 3.514, 20.216], [0.505, 8.644, 22.912], [4.337, 6.9, 22.437], [0.273, 5.098, 20.691], [0.255, 8.597, 20.644], [5.603, 6.895, 18.991], [6.529, 1.67, 18.675], [3.268, 5.519, 17.442], [6.845, 8.55, 18.968], [0.506, 1.644, 22.911], [7.196, 1.647, 24.442], [4.224, 9.386, 14.928], [8.218, 8.745, 20.481], [9.396, 10.374, 20.251], [4.297, 3.505, 20.378], [1.941, 8.646, 24.443], [0.202, 1.671, 20.835], [6.865, 6.897, 22.633], [1.618, 10.395, 22.626], [1.675, 4.832, 18.509], [6.85, 5.169, 17.102], [2.876, 3.147, 19.066], [9.634, 5.15, 24.388], [6.886, 5.265, 19.159], [9.636, 8.646, 24.384], [8.342, 6.896, 24.016], [4.336, 3.403, 22.438], [9.589, 6.898, 22.427], [7.194, 5.147, 24.446], [3.086, 3.393, 24.022], [8.342, 10.396, 24.013], [5.753, 1.647, 22.921], [9.592, 10.398, 22.427], [3.088, 10.394, 24.019], [3.032, 8.661, 20.043], [8.85, 5.762, 16.82], [2.819, 1.355, 20.819], [4.17, 6.943, 20.388], [3.088, 6.894, 24.022], [5.754, 8.648, 22.921], [4.261, 10.358, 20.324], [8.459, 9.832, 18.114], [5.439, 5.198, 20.853], [1.499, 8.671, 18.617], [3.52, 4.738, 15.753], [3.724, 0.943, 17.21], [0.682, 6.819, 18.741], [1.63, 1.641, 19.409], [9.299, 9.37, 16.432], [9.383, 1.731, 13.801], [0.553, 9.117, 16.863], [4.874, 1.564, 17.419], [1.954, 4.585, 14.66], [3.508, 0.072, 14.805], [8.275, 1.632, 19.905], [3.176, 0.719, 15.963], [4.494, 8.047, 16.188], [3.122, 0.466, 13.568], [8.375, 4.722, 15.236], [0.464, 3.116, 18.857], [5.06, 3.729, 15.392], [2.99, 0.467, 18.364], [8.189, 5.211, 20.752], [9.174, 0.129, 15.094], [0.039, 2.555, 15.267], [6.126, 8.416, 16.938], [7.618, 2.344, 14.513], [6.985, 3.537, 15.755], [4.254, 6.44, 15.203], [8.257, 6.941, 18.655]]}, "run_times": ["melt and quench of 2 cells with the learned potential PET-MAD, 64 runs (170 atoms): 2,229 to 7,857 s each on 4 vCPUs (AMD EPYC, Intel Xeon).", "r²SCAN relaxation, 128 runs (170 atoms): 117 to 1,176 s each on 16 vCPUs (AMD EPYC, Intel Xeon).", "HSE06 single point, 4 runs (170 atoms): 427 to 1,407 s each on 16 vCPUs (AMD EPYC, Intel Xeon)."]}